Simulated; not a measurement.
{"formula": "CuMg2GaS4", "space_group": "I-42m", "property": "point defect", "of": {"defect": "Al on Mg's site"}, "method": {"name": "HSE06 supercell at one k-point, with the atoms held where r²SCAN left them after a search in PBEsol, and corrected for its size", "program": "VASP 6.6.1, with our DFT code for the band gap and the permittivities, and pydefect 0.10.1 for the correction", "known_error": "Twenty donors' levels were 0.13 eV from measured ones on average, but the eight deeper than 0.1 eV were 0.3 off and the worst 1.2."}, "notes": ["Charges from +1 to −1 were calculated, in a supercell of 48 atoms whose images lie 10.3 Å apart. There, at one mean-value k-point, away from Γ, VASP relaxed eleven defect structures with PBEsol, and then, with r²SCAN, the best at each charge that the defect held. A relaxation stops, often at its first step in the second functional, once it is predicted to gain under 4 meV more in the first or 8 meV in the second, and that gain is counted. One that runs out of steps may have up to 50 meV left. The size correction (after Kumagai and Oba) uses a static permittivity of 7.5 to 7.7 by axis.", "Only the nearest neighbours are listed, so longer bonds may be left out.", "The remaining notes are on the crystal's structure and ground state.", "r²SCAN puts Cu's and Ag's filled d levels too high, so such a compound's gap is typically 0.6 to 1.1 eV too narrow, and can close."], "caution": "Some of these results are doubtful; see the notes after them.", "values": {"host_band_gap_eV": 2.96, "stable_charges": null, "transition_levels": [{"charges": "+1/-1", "above_valence_band_eV": null, "below_conduction_band_eV": null}]}, "structure": {"cell": {"a": 5.494, "c": 10.919}, "sites": [["Cu", "2a", 0, 0, 0], ["Mg", "4d", 0, 0.5, 0.25], ["Ga", "2b", 0, 0, 0.5], ["S", "8i", 0.2464, 0.2464, 0.384]], "relaxed_in": "r²SCAN", "starting_structure": "a calculated one, made by putting other elements into a structure from the Materials Project or the Crystallography Open Database and relaxing it with the learned potential PET-OMat"}, "ground_state": {"method": "r²SCAN", "program": "our DFT code", "energy_above_hull_meV_per_atom": 38, "magnetic_order": "none"}, "notes_on_the_results": {"notes": ["VASP then ran HSE06 on four of the defect's structures and on the perfect cell, with the atoms held. Those are the states that were stable in r²SCAN or might become so, and the hybrid hasn't tested any other charge. The valence-band top is the perfect cell's highest level, moved by r²SCAN's step from its k-point to the true top, and the gap of 3.0 eV is HSE06's by our DFT code.", "As the Fermi level rises through the gap, the defect's charge seems to go from +1 to −1. (+1/−1) isn't settled: at a charge of 0, the study in r²SCAN, with self-interaction taken out, traps its electron, and the hybrid binds it less than that study does, and by under 0.6 eV if at all, on a structure from that study. Whatever that state's energy, the charges +1 and −1 cross 2.88 eV above the valence-band top and 0.08 eV below the conduction-band bottom, so the donor level is at least that deep. The charge of −1 may not be stable at all, since the state at a charge of 0 may lie lower.", "Counting from the valence-band top, the study from r²SCAN's energies, in the same gap, has (+1/0) at 2.51 eV. That study's energy at a charge of 0 isn't plain r²SCAN's, whose self-interaction tends to spread a carrier. The trapped electron's energy is taken from its orbital, as calculated in the same structure without that carrier. Not all of that study's levels are settled.", "At a charge of +1, it has 4 S at 2.29 Å, where Mg had 4 S at 2.43 Å. At a charge of −1, it has 4 S at 2.25 to 2.50 Å and 1 Ga at 2.61 Å, where Mg had 4 S at 2.43 Å, and lies 0.4 Å off the site, and one Ga atom has moved 1.3 Å towards the defect's site.", "With self-interaction taken out, the study in r²SCAN traps an electron 0.44 eV from the conduction-band bottom, at a charge of 0. Methods can differ by half an eV or more on such a carrier, even on one structure.", "These further numbers aren't settled. A state at a charge of 0 isn't counted, since a carrier is bound less than in r²SCAN with its self-interaction taken out. If it is counted, then by HSE06's own states, at +1, 0 and −1, (+1/0) lies 0.07 eV inside the conduction band.", "No starting structure put a second electron into the first one's distortion, so a state with two may lie lower than any here, which would deepen its level or add one.", "HSE06 often makes so wide a gap too narrow, by a few tenths of an eV or, in the widest, by over 2 eV, so levels may lie further from one edge or both than is given, and one just inside the true gap may be missed."]}, "run_times": {"this_property": ["Our DFT code, r²SCAN single point (8 atoms, 75 k-points): 9 s on 4 vCPUs (Intel Xeon Platinum 8124M).", "Our DFT code, HSE06 single point with band energies (8 atoms, 75 k-points, bands at 2 k-points): 36 s on 16 vCPUs (AMD EPYC).", "Our DFT code, r²SCAN single point with band energies (8 atoms, 147 k-points, bands at 4 k-points): 6 s on 4 vCPUs (Intel Xeon 6975P-C).", "Our DFT code, r²SCAN DFPT Γ-point phonons, permittivity and Born charges with their ground state (8 atoms, 5×5×5 k-mesh, further k-points of its own for the field's response): 28 s on 16 vCPUs (AMD EPYC).", "pydefect, finite-size charge corrections, 16 runs: 2 to 3 s each on 4 vCPUs, summing to 36 s.", "Its runs, timed or not, include those on the perfect crystal, and the semilocal search for the defect's structures."]}}